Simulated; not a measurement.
{"formula": "C12H19NNiSi", "space_group": "P-1", "property": "orbital make-up of the electronic states", "method": {"name": "r²SCAN+rVV10, with Löwdin's projections of the states", "program": "our DFT code", "known_error": "In our tests on 61 crystals, our DFT code and VASP agreed within 0.05 eV on a centre and 1 point on a share nine times in ten, but another choice of orbitals often changes a share by 10 to 60% of itself, and typically moves a centre by 0.1 eV, or by 0.3 for an early metal's d and 0.7 for a metal's p."}, "notes": ["Our DFT code projects the states on free atoms' orbitals, made orthogonal by Löwdin's method, and our own script averages over energy, so counts and shares are approximate.", "A shell's centre is the mean energy of the middle 80% of its filled states, over all its element's atoms, and its marks are the means around their 10% and 90% points. Its count includes its share of the bonds, so a formally empty shell has one too.", "What a shell has below the lowest energy that is counted, as in the 2s bands of N, O and F, is left out, so its count can be short.", "Energies are from the valence-band top, and states are counted down to −12 eV. A shell may have gaps between its marks, so its centre is a mean and needn't be a level. Weight in a distant band can pull a mark far out, and the centre too.", "The shares of the highest filled and the lowest empty state are means over any states that are degenerate with them. Those within 0.3 eV can differ, since a flatter band nearby can outweigh that state.", "The rest of the states lies in shells that aren't named, such as most elements' outer s, or in no orbital, as between the atoms. Most metals' empty p shells aren't projected on, so their neighbours' counts and shares take in part of that weight.", "The remaining notes are on the crystal's structure and ground state.", "In a crystal of molecules, the gap in r²SCAN+rVV10 was typically 35 to 45% narrower than by G₀W₀ in our tests."], "structure": {"cell": {"a": 6.622, "b": 8.465, "c": 11.24, "alpha": 99.29, "beta": 91.02, "gamma": 93.64}, "sites": [["N", "2i", 0.2469, 0.2256, 0.2478], ["H", "2i", 0.0031, 0.0752, 0.8853], ["H", "2i", 0.0444, 0.5251, 0.405], ["H", "2i", 0.0521, 0.1762, 0.4439], ["H", "2i", 0.0724, 0.9904, 0.3471], ["H", "2i", 0.124, 0.7208, 0.3803], ["H", "2i", 0.2127, 0.0332, 0.4857], ["H", "2i", 0.2379, 0.2218, 0.7093], ["H", "2i", 0.2704, 0.5575, 0.3284], ["H", "2i", 0.2921, 0.9997, 0.9698], ["H", "2i", 0.3307, 0.5015, 0.0137], ["H", "2i", 0.3458, 0.386, 0.4702], ["H", "2i", 0.3779, 0.4085, 0.7246], ["H", "2i", 0.3531, 0.3081, 0.8499], ["H", "2i", 0.3996, 0.9357, 0.2346], ["H", "2i", 0.3972, 0.9138, 0.7465], ["H", "2i", 0.4626, 0.018, 0.6265], ["H", "2i", 0.432, 0.6494, 0.6138], ["H", "2i", 0.4857, 0.7538, 0.4924], ["H", "2i", 0.5027, 0.7389, 0.906], ["Ni", "2i", 0.0708, 0.6881, 0.9066], ["Si", "2i", 0.0314, 0.4362, 0.8075], ["C", "2i", 0.1066, 0.8436, 0.0759], ["C", "2i", 0.113, 0.261, 0.1881], ["C", "2i", 0.1187, 0.6819, 0.0935], ["C", "2i", 0.116, 0.5937, 0.3407], ["C", "2i", 0.1555, 0.0851, 0.41], ["C", "2i", 0.2638, 0.8842, -0.0022], ["C", "2i", 0.2812, 0.6216, 0.0196], ["C", "2i", 0.2732, 0.3351, 0.7705], ["C", "2i", 0.3317, 0.1594, 0.3471], ["C", "2i", 0.3748, 0.7478, 0.9644], ["C", "2i", 0.4466, 0.2948, 0.4331], ["C", "2i", 0.4767, 0.0327, 0.2981]], "relaxed_in": "r²SCAN+rVV10", "starting_structure": "a measured one from the Crystallography Open Database"}, "values": {"filled_shells": {"N 2p": {"electrons_per_atom": 3.0, "centre_eV": -4.66, "lower_mark_eV": -7.3, "upper_mark_eV": -1.2}, "H 1s": {"electrons_per_atom": 0.6, "centre_eV": -5.71, "lower_mark_eV": -8.6, "upper_mark_eV": -4.2}, "Ni 3d": {"electrons_per_atom": 8.7, "centre_eV": -1.63, "lower_mark_eV": -4.2, "upper_mark_eV": -0.5}, "Si 3p": {"electrons_per_atom": 1.9, "centre_eV": -3.12, "lower_mark_eV": -6.8, "upper_mark_eV": -1.1}, "C 2p": {"electrons_per_atom": 3.0, "centre_eV": -5.26, "lower_mark_eV": -8.3, "upper_mark_eV": -2.3}}, "shares_within_0.3_eV_of_the_valence_band_top_percent": {"C 2p": 44, "Ni 3d": 41, "N 2p": 7, "Si 3p": 1, "H 1s": 1, "the rest": 5}, "shares_within_0.3_eV_of_the_conduction_band_bottom_percent": {"C 2p": 32, "Ni 3d": 27, "Si 3p": 17, "N 2p": 4, "H 1s": 3, "the rest": 17}, "shares_of_the_highest_filled_state_percent": {"C 2p": 49, "Ni 3d": 38, "N 2p": 7, "Si 3p": 1, "H 1s": 1, "the rest": 5}, "shares_of_the_lowest_empty_state_percent": {"C 2p": 31, "Ni 3d": 26, "Si 3p": 16, "H 1s": 5, "N 2p": 5, "the rest": 17}}, "ground_state": {"method": "r²SCAN+rVV10", "program": "our DFT code", "energy_above_hull_meV_per_atom": 194, "magnetic_order": "none"}, "run_times": {"this_property": ["Our DFT code, r²SCAN+rVV10 single point with density of states (68 atoms, 36 k-points, 315-point k-mesh for the density of states): 2.3 min on 16 vCPUs (AMD EPYC)."]}}